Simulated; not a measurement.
{"formula": "SrCu4Sn2", "space_group": "I4/mcm", "property": "Seebeck coefficient against doping and temperature", "of": {"carriers": "holes"}, "method": {"name": "Boltzmann equation at a constant relaxation time, on HSE06's bands with spin–orbit coupling, as our own script fitted them to its levels and r²SCAN's", "program": "The DFT code and BoltzTraP2 26.3.1", "known_error": "In our tests on five undoped semimetals at 300 K, it had the wrong sign in two, and missed the measured coefficients by 8 to 79 μV/K, while it gave another, Fe₂VAl, a false gap of about 1 eV. In later tests with the DFT code on ScAs and WSi₂, whose bands overlap by over 1 eV, it had the right signs, and missed their small coefficients by up to 7 μV/K. Our only test on a doped crystal whose bands overlap by over 0.1 eV in r²SCAN was Cu₃SbSe₄, which is really a semiconductor, and there it missed measured coefficients by up to 370 μV/K."}, "notes": ["Each mass is that of one parabolic band with as many holes and the same conductivity or Seebeck coefficient. Those are of the holes alone, and count the undoped crystal's own among them.", "The values without an axis are for grains of all orientations side by side.", "While one sign of carrier conducts, the coefficient depends on how the relaxation time changes with energy, and not on its length. The second set of values has scattering in proportion to the density of states, which in doped crystals missed measurements by more, nearly always falling short, and sometimes had the wrong sign. Among undoped semimetals it had the measured sign in CoSi, NbP, NbAs, TaAs and ScAs, but on r²SCAN's bands not in Fe₂VAl.", "Doping only moves the Fermi level in the static crystal's bands, which is crude at 10²¹ per cm³. Phonon drag and polarons are left out, and whether the crystal can be so doped or so heated isn't calculated."], "caution": "Some of these results are doubtful; see the notes after them.", "values": {"seebeck_coefficient_microvolt_per_K": null}, "structure": {"cell": {"a": 8.182, "c": 7.737}, "sites": [["Sr", "4a", 0, 0, 0.25], ["Cu", "16l", 0.1334, 0.6334, 0.1605], ["Sn", "8h", 0.3372, 0.8372, 0]], "relaxed_in": "r²SCAN", "starting_structure": "a calculated one from the Materials Project"}, "ground_state": {"method": "r²SCAN", "program": "dft", "energy_above_hull_meV_per_atom": 34, "magnetic_order": "none"}, "notes_on_the_results": {"notes": ["The interpolation misses further points by about 16 meV, which is more than our check allows. So the figures are only a guide, and aren't counted as this crystal's values.", "The bands are r²SCAN's, corrected by a fit to HSE06's own levels at 60 k-points. Near the edges the fit misses a point that is left out of it by about 28 meV, on average.", "The bands have an overlap of 1.76 eV, against an overlap of 1.50 eV in r²SCAN with spin–orbit coupling. A narrow gap or an overlap can change much with the method, and these results with it.", "Within 0.3 eV of their top, the valence bands have maxima at a point near k = (0, 0, 0.81) (2 valleys). Here k is in the reciprocal axes of the conventional cell. Near the valence band's top the fit misses one of HSE06's own levels by 35 meV, so a valley there may be only the fit's, and the holes' masses and coefficients may be well off. Valleys with a barrier of under 15 meV between them count as one.", "BoltzTraP2 interpolated the bands from 683 k-points that symmetry leaves distinct, and misses further points in and around the overlap by about 16 meV.", "If the real crystal has a gap, even HSE06 may leave it too narrow or closed, since the structure was relaxed without one, which can move the bonds that set it.", "The undoped crystal's own electrons and holes change the coefficient by 10 μV/K or more up to 10²¹ per cm³ at 300 K, up to 10²¹ at 600 K and up to 10²¹ at 900 K, and the second set's often at heavier doping and lower temperature too. Those values, of which some even have their sign reversed, hang on the overlap, and on giving electrons and holes the same relaxation time.", "The undoped values hang on the overlap, and the coefficient above all on the assumption that electrons and holes have the same relaxation time.", "No doping that was calculated gives the coefficient the carriers' own sign, so they have no power factor."]}, "run_times": {"this_property": ["r²SCAN+SOC single point with band energies, 16 runs (14 atoms, 192 k-points): from 25 s (bands at 6 k-points) to 68 s (bands at 65 k-points) on 16 vCPUs (AMD EPYC), summing to 14 min.", "Gaussian-process model of a hybrid's correction to the bands, 5 runs: 1 to 2 s each on 4 vCPUs (AMD EPYC), summing to 9 s.", "HSE06+SOC single point with band energies, 9 runs (14 atoms, 3×3×3 k-mesh, bands at 6 k-points, light settings): 77 to 87 s each on 32 vCPUs (AMD EPYC), summing to 12 min.", "BoltzTraP2, band interpolation and Boltzmann transport (14 atoms, 13 bands, 683 irreducible k-points): 18 s on 4 vCPUs (AMD EPYC).", "BoltzTraP2, band interpolation and search for valleys (14 atoms, 13 bands, 683 irreducible k-points): 12 s on 4 vCPUs (AMD EPYC).", "Together these used 10 vCPU-hours."]}}